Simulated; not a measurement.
{"formula": "ScZnGe2", "space_group": "I4/mmm", "property": "Bader charges", "method": {"name": "r²SCAN, with Bader's analysis of the density", "program": "our DFT code", "known_error": "In our tests on over 100 crystals, our DFT code's and VASP's mean charges of an element differed by 0.01 e in the median, and by about 0.3 e at most, in perchlorates, where our DFT code's match a calculation with all the electrons."}, "notes": ["Sites are numbered by element in the order of the structure's list, and are given only where an element's atoms differ by 0.05 e or more.", "A Bader charge is not an oxidation state: in a salt it's usually smaller, and in an alloy it also counts how the atoms share the space.", "Our own script averages the atoms' charges, and gives any maximum of the density on a bond between two like atoms of a non-metal or metalloid to those atoms.", "Electrons between the atoms, as in an electride, count as an atom's unless the density has a maximum there."], "values": {"mean_charges_e": {"Sc": 1.5, "Zn": -0.02, "Ge": -0.74}, "charges_of_unlike_sites_e": {"Ge1": -0.61, "Ge2": -0.87}, "mean_basin_volumes_Å3": {"Sc": 11.2, "Zn": 14.9, "Ge": 21.4}}, "structure": {"cell": {"a": 3.898, "c": 18.15}, "sites": [["Sc", "4e", 0, 0, 0.1152], ["Zn", "4d", 0, 0.5, 0.25], ["Ge", "4c", 0, 0.5, 0], ["Ge", "4e", 0, 0, 0.3465]], "relaxed_in": "r²SCAN", "starting_structure": "a calculated one from the Alexandria database"}, "ground_state": {"method": "r²SCAN", "program": "our DFT code", "energy_above_hull_meV_per_atom": 49, "magnetic_order": "none"}, "run_times": {"this_property": ["Our DFT code, r²SCAN single point with Bader charges (8 atoms, 675 k-points): 19 s on 4 vCPUs (AMD EPYC)."]}}